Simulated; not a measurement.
{"property": "binding of a point defect to a dislocation", "host": "AlSb", "host_structure": "zinc-blende", "dislocation": "30° Shockley partial", "burgers_vector": "1/6⟨112⟩, 2.52 Å long", "line": "⟨110⟩", "glide_plane": "{111}", "core": "Sb core", "form": "glide set, with its core atoms paired along the line", "defect": "Se in place of Sb", "series": ["Substitutes for Sb, and its vacancy, at the 30° Shockley partial (Sb core) in AlSb, by defect", "Se in place of Sb at the dislocations of AlSb, by dislocation"], "definition": "The defect's energy in the perfect crystal less that at its best place found at the core, each over the same cell without it, so that a positive value means attraction. The defect is defined by the atoms added and removed, and may take any shape. The main value has the Fermi level at the middle of each method's own gap, and on each side the charge that HSE06 makes stable there, among those found. The cores' own bands keep their filling.", "cell": "A periodic cell of 576 atoms, 17.5 Å long along the line, has two straight dislocations of opposite sign, joined by a ribbon of intrinsic stacking fault. Each lies 21 Å from the nearest other, and the cell was strained to cancel its mean stress, except along the line. The two cores are chemically unlike, and can carry opposite charges, which shifts each one's electrostatic potential. One dislocation takes the defect.", "method": "Plane-wave PAW DFT in our DFT code, at 0 K, with no vibrations or spin–orbit coupling. Every run has a cutoff of 330 eV (the middle of its fade, and below the program's default for many elements), with our DFT code's larger frozen core for Sb, and Gaussian smearing of 0.01 eV. r²SCAN relaxed the structures, at its own lattice. The values in HSE06 and a dielectric-dependent r²SCAN hybrid (9.7% exact exchange, which is 1/ε∞ in r²SCAN) are single points on those. Each supercell's energy follows our DFT code's search for lower electronic states, magnetic ones included. The reference is a perfect supercell of 576 atoms with the same length along the line. Forces are under 0.02 eV/Å, at the k-point (¼, ¼, ¼). Charged cells have Kumagai and Oba's correction, with r²SCAN's static permittivity (a mean of 11.6), and the two cells are aligned by the potential at the atoms farthest from the cores. A charge counts only where our own test finds its carriers bound to the defect, and not spread through the cell or along a core. A carrier that only a hybrid's own relaxation would trap is missed.", "search": "At the core the learned potential PET-MAD made 62 relaxations, from unlike sites and from random leaps. At each charge of the main search another learned potential relaxed 41 starts. DFT relaxed 28 structures: the lowest of those and some sites picked for their strain or bonding, and at other charges its own lowest and some with a bond opened. The perfect crystal was searched likewise, with 5 in DFT.", "known_errors": "This kind of calculation missed its small check against measurements. In Si, r²SCAN binds neutral O 44% and neutral B 90% more strongly than measured, and neutral Au 53% more weakly, though measurements average over sites. A weaker check of sites, mostly against images of nitride alloys, passed with 9 of 10: in eight cases in GaN, AlN and diamond (four from one experiment) r²SCAN puts the solute on the observed side of the core, as its size alone would, and in GaN it picks the dislocation that gathers more Al, but not the one that gathers more Mg. Binding energies in other hosts, and the charge levels, are unchecked. In 15 repeats, a cell with 1.8 times the atoms changed r²SCAN's binding by 0.025 eV (3%) on average, and by up to 0.08 eV (20%) for a charged dopant in GaAs. In 5, a longer line changed it by 0.016 eV (1%) on average. In 29 random cases, two searches from different seeds, one twice as wide and neither with exchanges of atoms, gave main values within 0.05 eV in 25. For a vacancy and an interstitial in SiC they differed by 0.6 and 0.7 eV (19 and 66%). In 6 cases the energy at some charge differed by over 0.1 eV, so the other charges and the levels are less sure. On 67 bindings in 14 semiconductors, r²SCAN in VASP differed by 0.024 eV (2%) on average, and at most by 0.18 eV (43%), for Cu in InP. That leaves out five in which VASP ended in another spin state, and those in which it gave no value. In 58 tests of r²SCAN, PBEsol and RPBE on small cells, these settings gave forces within 0.5% of those at 600 eV with the default cores.", "doubts": ["A charged defect's binding here includes the electrostatic potential of a charged line, which depends on the distance to the other core, and in a real crystal on its screening.", "Some of these results are doubtful; see the notes after them."], "charge": {"at_the_core": -1, "in_the_perfect_crystal": 1}, "binding_energy_eV": {"r²SCAN": 1.36, "HSE06": 1.19, "dielectric-dependent r²SCAN hybrid": 1.36}, "agreement": "All find attraction. They span 0.17 eV, or 13% of their mean size.", "by_charge": {"+1": {"r²SCAN at the core": "4 Al at 2.55–2.62 Å, 0.0 μB", "r²SCAN in the perfect crystal": "4 Al at 2.63 Å, 0.0 μB", "binding_eV": {"r²SCAN": 0.15, "HSE06": 0.15}}, "0": {"r²SCAN at the core": "4 Al at 2.55–2.67 Å, 1.0 μB, and metastable, as freeing carriers to a band gains 0.41 eV", "r²SCAN in the perfect crystal": "4 Al at 2.62–2.63 Å, 1.0 μB"}, "−1": {"r²SCAN at the core": "3 Al at 2.46–2.47 Å, 0.0 μB", "r²SCAN in the perfect crystal": "4 Al at 2.62–2.64 Å, 0.0 μB", "binding_eV": {"r²SCAN": 2.79, "HSE06": 2.86}}, "−2": {"r²SCAN at the core": "3 Al at 2.45–2.55 Å, 1.0 μB, but not stable while the clean core is neutral, so the core itself may hold these carriers", "r²SCAN in the perfect crystal": "not calculated"}, "−3": {"r²SCAN at the core": "3 Al at 2.45–2.51 Å, 0.0 μB, but not stable while the clean core is neutral, so the core itself may hold these carriers", "r²SCAN in the perfect crystal": "leaves electrons in a band"}}, "charge_levels": {"about": "Transitions between the charges that count, in eV above the perfect crystal's valence edge, so with no shallow, hydrogen-like ones. HSE06 has only the charges that r²SCAN makes stable, or nearly so, in or near its gap, at the core or in the crystal. The core's are given only within the window in which the clean core stays neutral, as judged by the clean array's bands and by opening a bond to trap two carriers.", "r²SCAN": {"crystal's_gap": 1.52, "in_the_perfect_crystal": {"+1/0": 1.39}, "window": [0.14, 0.78], "at_the_core": "none found", "binding_eV_with_the_Fermi_level_at_the_window's_ends": [0.15, 1.41]}, "HSE06": {"crystal's_gap": 1.79, "in_the_perfect_crystal": {"+1/0": 1.62}, "window": [0.14, 1.01], "at_the_core": {"+1/−1": 0.37}, "binding_eV_with_the_Fermi_level_at_the_window's_ends": [0.15, 1.42]}}, "by_place": {"about": "r²SCAN's binding at each unlike place that it relaxed, with the charge +1 there and in the perfect crystal. It leaves out 4 where the defect didn't hold that charge or the other dislocation changed, which may be lower.", "columns": ["x from the core's middle (Å)", "y", "the clean site's volume (% over the crystal's)", "nearest atoms", "binding (eV)"], "rows": [[1.2, -4.6, -4.5, "4 Al at 2.55–2.62 Å", 0.15], [-3.8, -0.9, -3.6, "4 Al at 2.54–2.67 Å", 0.03], [3.6, -0.9, -3.8, "4 Al at 2.56–2.66 Å", 0.02], [10.7, 9.8, 0.0, "4 Al at 2.62–2.64 Å", -0.01, "between the dislocations"]]}, "structures_in_r²SCAN": {"about": "Of the main states. Atoms are given in Å from the guest, with z along the line, and at the core y normal to {111}. The crystal's nearest neighbours are 2.68 Å apart. A Löwdin charge depends on its basis, and suits only a comparison of the two places.", "clean_core": {"period_ang": 8.74, "in_8.74_ang_of_line": {"rings_of_3_4_5_or_7_atoms": {"5": 3}, "atoms_without_their_four_usual_neighbours": {"Sb bonded to 3 Al and 1 Sb": 2}}, "shortest_and_longest_bonds_ang": {"Al–Sb": [2.63, 2.77], "Sb–Sb": [2.93, 2.93]}, "least_and_greatest_bond_angle_deg": [92, 124]}, "at_the_core": {"ang_from_the_core's_middle": 1.1, "side": "the extra half-plane's (compressed)", "clean_site's_Voronoi_volume_percent_over_the_crystal's": 8.3, "clean_site's_neighbours": {"Al": 3, "Sb": 1}, "electron's_potential_energy_at_the_clean_site_over_the_far_atoms'_eV": -0.57, "nearest_atoms": "3 Al at 2.46–2.47 Å", "ang_off_its_site": 0.88, "host_atoms_that_moved_over_0.3_bonds": 1, "Lowdin_charge_e": -0.28, "moment_added_to_the_cell_muB": 0.0, "charge_correction_eV": 0.06, "atoms": ["Se 0.00 0.00 0.00", "Al -0.03 -2.45 -0.15", "Al -2.21 1.06 0.25", "Al 2.18 1.03 -0.57", "Sb 3.46 0.19 1.66", "Sb -3.49 0.19 -1.96", "Sb 1.18 -3.36 2.03", "Sb -2.52 -3.37 0.05", "Sb -1.91 3.71 0.70", "Sb 1.16 -3.31 -2.41", "Sb -3.49 0.20 2.44", "Sb 1.95 3.67 -1.04", "Sb 3.47 0.19 -2.76", "Al 2.23 1.06 3.90", "Al 0.65 4.57 1.08", "Al 3.68 -2.48 1.79"]}, "in_the_perfect_crystal": {"nearest_atoms": "4 Al at 2.63 Å", "ang_off_its_site": 0.0, "host_atoms_that_moved_over_0.3_bonds": 0, "Lowdin_charge_e": -0.15, "moment_added_to_the_cell_muB": 0.0, "charge_correction_eV": 0.06, "atoms": ["Se 0.00 0.00 0.00", "Al 2.48 0.88 0.00", "Al 0.00 -2.63 0.00", "Al -1.24 0.88 -2.15", "Al -1.24 0.88 2.15", "Sb -1.24 3.55 2.15", "Sb -3.76 -0.01 2.15", "Sb -1.24 3.55 -2.16", "Sb -3.76 -0.01 -2.16", "Sb 1.26 -3.53 2.18", "Sb 1.26 -3.53 -2.18", "Sb -2.51 -3.53 0.00", "Sb 3.75 -0.01 2.18", "Sb 3.75 -0.01 -2.18", "Sb 2.49 3.55 0.00", "Sb 0.01 -0.01 -4.34", "Sb 0.01 -0.01 4.34"]}}, "notes_on_the_results": {"doubts": ["Atoms over two bonds from the defect moved by up to 1.6 Å, so the core has shifted or been rebuilt, and the value holds for one defect in each 17 Å of line."]}, "run_times": ["r²SCAN relaxation of the host alone in the dipole's cell, with a search for lower electronic states, in our DFT code (576 atoms): 37 s on one H100.", "a search of a defect's sites and shapes, with the learned potential PET-MAD, 2 runs (576 atoms): 111 to 612 s each on 16 vCPUs (AMD EPYC, Intel Xeon).", "r²SCAN relaxation of the defect in the dipole's cell, with a search for lower electronic states, in our DFT code, 28 runs (576 atoms): 38 to 88 s each on one H100.", "relaxations with a learned potential, and not DFT, 9 runs (576 atoms): 4 to 21 s each on one shared H100.", "r²SCAN relaxation of the host after the guest has left, in the dipole's cell, with a search for lower electronic states, in our DFT code, 6 runs (576 atoms): 36 to 50 s each on one H100.", "HSE06 single point of the defect in the dipole's cell, with a search for lower electronic states, in our DFT code, 3 runs (576 atoms): 75 to 77 s each on one H100.", "HSE06 single point of the host alone in the dipole's cell, with a search for lower electronic states, in our DFT code (576 atoms): 66 s on one H100.", "r²SCAN relaxation of carriers that the clean core traps, in the dipole's cell, with a search for lower electronic states, in our DFT code, 2 runs (576 atoms): 40 to 42 s each on one H100.", "HSE06 single point of carriers that the clean core traps, in the dipole's cell, with a search for lower electronic states, in our DFT code (576 atoms): 70 s on one H100.", "dielectric-dependent r²SCAN hybrid single point of the defect in the dipole's cell, with a search for lower electronic states, in our DFT code (576 atoms): 102 s on one H100.", "dielectric-dependent r²SCAN hybrid single point of the host alone in the dipole's cell, with a search for lower electronic states, in our DFT code (576 atoms): 89 s on one H100.", "r²SCAN relaxation of the host alone in the perfect supercell, with a search for lower electronic states, in our DFT code (576 atoms): 31 s on one H100.", "r²SCAN relaxation of the defect in the perfect supercell, with a search for lower electronic states, in our DFT code, 5 runs (576 atoms): 39 to 91 s each on one H100.", "HSE06 single point of the defect in the perfect supercell, with a search for lower electronic states, in our DFT code, 3 runs (576 atoms): 75 to 76 s each on one H100.", "HSE06 single point of the host alone in the perfect supercell, with a search for lower electronic states, in our DFT code (576 atoms): 67 s on one H100.", "dielectric-dependent r²SCAN hybrid single point of the defect in the perfect supercell, with a search for lower electronic states, in our DFT code (576 atoms): 102 s on one H100.", "dielectric-dependent r²SCAN hybrid single point of the host alone in the perfect supercell, with a search for lower electronic states, in our DFT code (576 atoms): 93 s on one H100."]}